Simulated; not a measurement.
{"material": "ErGa₂ on Ge(001)", "family": "metallic compounds on silicon and germanium", "design": {"semiconductor": "Ge", "face": "(001)", "contact": "ErGa2"}, "name": "ErGa₂ on Ge(001)", "semiconductor": "Ge", "semiconductor_face": "(001)", "contact": "ErGa2", "contact_structure": "relaxed from COD 1525485", "contact_space_group": "P6/mmm", "spin": "none, so any magnetic order is left out", "terminating_element": null, "segregated_element": null, "method": "Periodic cells of alternating semiconductor and contact, each with two interfaces and its own orientation of the contact, which takes the strain. The learned potential PET-MAD chose each cell's endings and arrangement. Our DFT code then relaxed all but the semiconductor's middle in r²SCAN (PAW, 480 eV). A barrier joins r²SCAN's Fermi level to the bulk's HSE06 band edges through the electrostatic potential in that middle, with spin–orbit coupling in the valence edge. It and the interface energy are means of the cell's two interfaces. The interface energy is against the bulk semiconductor and the strained contact, whose strain energy is the learned potential's, at the chemical potentials given, which are in the middle of any range that is left free, and against the pure element for any added atoms. That with no reservoir has each cell at the potentials that favour it least, of those that the two crystals allow. A relaxation has settled once its forces are under 0.12 eV/Å and the next step promises under 0.03 eV, or once they are under 0.35 eV/Å and two steps have gained under 0.03 eV.", "check_against_measurements": {"summary": "This method failed its comparison with measurements on such contacts. Against published barriers of 12 compound contacts on Si and Ge, half of them sputtered nitrides and most with one reading, it was 0.30 eV off (root mean square). The difference between two contacts was 0.36 eV off, which is worse than the 0.26 eV of predicting none, and had the right sign in only 7 of 18 pairs that differ by 0.2 eV or more. Three of the nitrides, including the worst miss, had an amorphous layer at the interface, which the calculation lacks, but it fails without them too. SiGe and interface energies are unchecked. So these values are this method's, and aren't known to be a real contact's.", "properties": {}}, "known_limit": "In the comparison with measurements, six of the seven contacts on Ge whose electron barriers were calculated under 0.35 eV measure 0.49 to 0.60 eV. So a low calculated electron barrier on Ge, or a high one for holes, is probably not a real contact's. Where our DFT code holds a lanthanide's 4f shell in the core, it uses pslibrary's PAW files with an added f projector. That projector was set by agreement with VASP, so a repeat in VASP isn't wholly independent.", "notes": ["the 4f electrons of Er are held in the core, as for a trivalent atom", "every interface is clean and at 0 K; the search lets the outer 3 to 4 Å of each crystal mix, which for a reactive metal can take up most or all of the contact, as that may be only 11 Å thick", "the search is short and can miss the lowest arrangement, and the barriers have no image lowering or band bending", "the k-mesh is shifted to leave out the zone's centre, so states at a band's very edge aren't sampled; a negative barrier means that the Fermi level lies in the band, and its size is rough", "VASP supplied the band edges' small steps from the k-mesh to the true extrema, and the spin–orbit shift", "the learned potential was given Y in place of Er"], "caution": "Some of these results are doubtful; see the notes after them.", "electron_barrier_eV": 0.34, "hole_barrier_eV": 0.31, "hse06_band_gap_eV": 0.65, "interface_energy_J_per_m2": 0.32, "interface_energy_with_no_reservoir_J_per_m2": 0.95, "values_are": "means over the cells", "cells_without_a_result": 0, "barrier_standard_error_eV": 0.09, "barrier_standard_error_is": "from these cells' scatter", "chemical_potentials_against_the_elements_eV": {"Ge": 0.0, "Er": -1.1, "Ga": -0.55}, "cells": [{"contact_face": "(10-10)", "contact_strains_percent": [-1.0, -3.3], "area_angstrom2": 64.4, "formula": "Er16Ga24Ge60", "electron_barrier_eV": 0.16, "hole_barrier_eV": 0.5, "interface_energy_J_per_m2": 0.21, "k_mesh": [4, 4, 1], "largest_force_eV_per_angstrom": 0.102, "relaxation_settled": true, "thickest_mixed_layer_angstrom": 0.0, "contact_atoms": 40, "contact_atoms_over_3.6_angstrom_from_the_semiconductors": 24, "structure_from_the_learned_potential": {"lattice_angstrom": [[8.027, 0.0, 0.0], [0.0, 8.027, 0.0], [1.517, -3.667, 33.477]], "species": ["Ga", "Ga", "Ga", "Ga", "Ga", "Ga", "Ga", "Ga", "Er", "Er", "Er", "Er", "Ge", "Ge", "Ge", "Ge", "Ge", "Ge", "Ge", "Ge", "Ge", "Ge", "Ge", "Ge", "Ge", "Ge", "Ge", "Ge", "Ge", "Ge", "Ge", "Ge", "Ge", "Ge", "Ge", "Ge", "Ge", "Ge", "Ge", "Ge", "Ge", "Ge", "Ge", "Ge", "Ge", "Ge", "Ge", "Ge", "Ge", "Ge", "Ge", "Ge", "Ge", "Ge", "Ge", "Ge", "Ge", "Ge", "Ge", "Ge", "Ge", "Ge", "Ge", "Ge", "Ge", "Ge", "Ge", "Ge", "Ge", "Ge", "Ge", "Ge", "Er", "Er", "Er", "Er", "Ga", "Ga", "Ga", "Ga", "Ga", "Ga", "Ga", "Ga", "Er", "Er", "Er", "Er", "Ga", "Ga", "Ga", "Ga", "Ga", "Ga", "Ga", "Ga", "Er", "Er", "Er", "Er"], "cartesian_positions_angstrom": [[2.638, 8.012, -13.664], [2.639, 3.999, -13.665], [6.651, 8.012, -13.664], [6.652, 3.999, -13.665], [6.212, 6.006, -12.432], [6.213, 1.993, -12.433], [2.199, 6.006, -12.433], [2.199, 1.993, -12.433], [0.445, 4.002, -11.26], [4.458, 4.002, -11.26], [4.458, 8.016, -11.26], [0.445, 8.016, -11.26], [6.654, 6.017, -9.986], [6.654, 2.004, -9.986], [2.641, 2.004, -9.986], [2.641, 6.017, -9.986], [6.07, 8.026, -8.597], [2.057, 8.026, -8.597], [6.07, 4.013, -8.597], [2.057, 4.013, -8.597], [8.055, 8.029, -7.127], [4.042, 8.029, -7.127], [8.055, 4.018, -7.127], [4.042, 4.018, -7.127], [4.015, 6.023, -5.688], [4.015, 2.01, -5.69], [0.002, 6.023, -5.688], [0.002, 2.01, -5.69], [6.02, 2.007, -4.257], [6.02, 6.02, -4.257], [2.007, 2.007, -4.257], [2.007, 6.02, -4.257], [6.02, 4.013, -2.838], [6.02, 8.027, -2.838], [2.007, 4.013, -2.838], [2.007, 8.027, -2.838], [0.0, 0.0, -1.419], [0.0, 4.013, -1.419], [4.013, 0.0, -1.419], [4.013, 4.013, -1.419], [0.0, 2.007, 0.0], [0.0, 6.02, 0.0], [4.013, 2.007, 0.0], [4.013, 6.02, 0.0], [2.007, 6.02, 1.419], [2.007, 2.007, 1.419], [6.02, 6.02, 1.419], [6.02, 2.007, 1.419], [2.007, 8.027, 2.838], [2.007, 4.013, 2.838], [6.02, 8.027, 2.838], [6.02, 4.013, 2.838], [4.013, 4.013, 4.257], [4.013, 0.0, 4.257], [8.027, 4.013, 4.257], [8.027, 0.0, 4.257], [4.013, 6.021, 5.687], [4.013, 2.007, 5.687], [8.026, 6.02, 5.691], [8.026, 2.007, 5.691], [2.008, 6.04, 7.127], [2.008, 2.026, 7.127], [6.016, 6.04, 7.127], [6.016, 2.026, 7.127], [6.009, 8.065, 8.596], [1.995, 4.051, 8.596], [1.995, 8.065, 8.596], [6.009, 4.051, 8.596], [8.013, 0.58, 9.988], [4.0, 0.58, 9.988], [8.013, 4.593, 9.988], [4.0, 4.593, 9.988], [6.0, 2.421, 11.293], [1.987, 2.421, 11.293], [1.987, 6.434, 11.293], [6.0, 6.434, 11.293], [3.986, 4.334, 12.437], [7.999, 4.334, 12.437], [7.999, 0.321, 12.437], [3.986, 0.321, 12.437], [-0.024, 6.342, 13.715], [3.989, 6.342, 13.715], [-0.024, 2.329, 13.715], [3.989, 2.329, 13.715], [6.008, 0.328, 14.893], [6.008, 4.341, 14.894], [1.995, 0.328, 14.894], [1.995, 4.341, 14.894], [8.097, 6.351, 16.131], [8.097, 2.337, 16.131], [4.083, 6.35, 16.131], [4.084, 2.337, 16.131], [7.867, 0.33, 17.388], [7.868, 4.343, 17.387], [3.854, 0.33, 17.388], [3.855, 4.343, 17.388], [5.983, 2.336, 18.587], [5.983, 6.349, 18.587], [1.97, 2.336, 18.587], [1.97, 6.349, 18.587]]}, "structure_relaxed_in_r2scan": {"lattice_angstrom": [[8.027, 0.0, 0.0], [0.0, 8.027, 0.0], [1.66, -3.786, 33.371]], "species": ["Ga", "Ga", "Ga", "Ga", "Ga", "Ga", "Ga", "Ga", "Er", "Er", "Er", "Er", "Ge", "Ge", "Ge", "Ge", "Ge", "Ge", "Ge", "Ge", "Ge", "Ge", "Ge", "Ge", "Ge", "Ge", "Ge", "Ge", "Ge", "Ge", "Ge", "Ge", "Ge", "Ge", "Ge", "Ge", "Ge", "Ge", "Ge", "Ge", "Ge", "Ge", "Ge", "Ge", "Ge", "Ge", "Ge", "Ge", "Ge", "Ge", "Ge", "Ge", "Ge", "Ge", "Ge", "Ge", "Ge", "Ge", "Ge", "Ge", "Ge", "Ge", "Ge", "Ge", "Ge", "Ge", "Ge", "Ge", "Ge", "Ge", "Ge", "Ge", "Er", "Er", "Er", "Er", "Ga", "Ga", "Ga", "Ga", "Ga", "Ga", "Ga", "Ga", "Er", "Er", "Er", "Er", "Ga", "Ga", "Ga", "Ga", "Ga", "Ga", "Ga", "Ga", "Er", "Er", "Er", "Er"], "cartesian_positions_angstrom": [[2.349, 8.047, -13.695], [2.349, 4.033, -13.695], [6.362, 8.047, -13.695], [6.362, 4.033, -13.695], [6.351, 6.04, -12.43], [6.351, 2.027, -12.43], [2.338, 6.04, -12.43], [2.338, 2.027, -12.43], [0.411, 4.03, -11.319], [4.424, 4.03, -11.319], [4.424, 8.044, -11.319], [0.411, 8.044, -11.319], [6.592, 6.032, -9.985], [6.592, 2.018, -9.985], [2.578, 2.018, -9.985], [2.579, 6.032, -9.985], [6.031, 8.037, -8.589], [2.018, 8.037, -8.589], [6.031, 4.024, -8.589], [2.018, 4.024, -8.589], [8.019, 8.029, -7.116], [4.006, 8.029, -7.116], [8.019, 4.016, -7.116], [4.006, 4.016, -7.116], [4.012, 6.022, -5.685], [4.012, 2.008, -5.686], [-0.001, 6.021, -5.685], [-0.002, 2.008, -5.686], [6.02, 2.007, -4.257], [6.02, 6.02, -4.257], [2.007, 2.007, -4.257], [2.007, 6.02, -4.257], [6.02, 4.013, -2.838], [6.02, 8.027, -2.838], [2.007, 4.013, -2.838], [2.007, 8.027, -2.838], [0.0, 0.0, -1.419], [0.0, 4.013, -1.419], [4.013, 0.0, -1.419], [4.013, 4.013, -1.419], [0.0, 2.007, 0.0], [0.0, 6.02, 0.0], [4.013, 2.007, 0.0], [4.013, 6.02, 0.0], [2.007, 6.02, 1.419], [2.007, 2.007, 1.419], [6.02, 6.02, 1.419], [6.02, 2.007, 1.419], [2.007, 8.027, 2.838], [2.007, 4.013, 2.838], [6.02, 8.027, 2.838], [6.02, 4.013, 2.838], [4.013, 4.013, 4.257], [4.013, 0.0, 4.257], [8.027, 4.013, 4.257], [8.027, 0.0, 4.257], [4.011, 6.021, 5.691], [4.011, 2.007, 5.691], [8.024, 6.021, 5.69], [8.024, 2.007, 5.69], [2.003, 5.984, 7.123], [2.003, 1.97, 7.123], [6.018, 5.984, 7.123], [6.018, 1.97, 7.123], [6.016, 8.006, 8.589], [2.003, 3.993, 8.589], [2.003, 8.006, 8.589], [6.016, 3.993, 8.589], [8.016, 0.563, 9.968], [4.003, 0.563, 9.969], [8.016, 4.576, 9.968], [4.003, 4.576, 9.969], [5.977, 2.36, 11.298], [1.964, 2.36, 11.298], [1.964, 6.374, 11.298], [5.977, 6.374, 11.298], [3.923, 4.273, 12.387], [7.936, 4.273, 12.387], [7.936, 0.259, 12.387], [3.923, 0.259, 12.387], [0.038, 6.284, 13.656], [4.051, 6.284, 13.656], [0.038, 2.27, 13.656], [4.051, 2.27, 13.656], [6.006, 0.264, 14.821], [6.006, 4.277, 14.821], [1.993, 0.264, 14.821], [1.993, 4.277, 14.821], [7.973, 6.277, 16.049], [7.973, 2.264, 16.049], [3.96, 6.277, 16.049], [3.96, 2.264, 16.049], [8.058, 0.256, 17.281], [8.058, 4.269, 17.281], [4.044, 0.256, 17.281], [4.045, 4.269, 17.281], [6.018, 2.254, 18.512], [6.018, 6.267, 18.512], [2.005, 2.254, 18.512], [2.005, 6.267, 18.512]]}}, {"contact_face": "(10-10)", "contact_strains_percent": [-1.0, -3.3], "area_angstrom2": 80.5, "formula": "Er24Ga30Ge84", "electron_barrier_eV": 0.47, "hole_barrier_eV": 0.18, "interface_energy_J_per_m2": 0.31, "rough_electron_barriers_at_the_semiconductors_upper_and_lower_faces_from_the_field_in_its_middle_eV": [0.38, 0.56], "k_mesh": [4, 4, 1], "largest_force_eV_per_angstrom": 0.062, "relaxation_settled": true, "thickest_mixed_layer_angstrom": 2.4, "contact_atoms": 54, "contact_atoms_over_3.6_angstrom_from_the_semiconductors": 31, "structure_from_the_learned_potential": {"lattice_angstrom": [[4.013, 8.027, 0.0], [-8.027, 4.013, 0.0], [3.157, -0.222, 37.35]], "species": ["Ga", "Ga", "Ga", "Ga", "Ga", "Ga", "Ga", "Ga", "Ga", "Ga", "Er", "Er", "Er", "Er", "Er", "Ge", "Ge", "Ge", "Ge", "Ge", "Ge", "Ge", "Ge", "Ge", "Er", "Er", "Ge", "Ge", "Ge", "Ge", "Ge", "Ge", "Ge", "Ge", "Ge", "Ge", "Ge", "Ge", "Ge", "Ge", "Ge", "Ge", "Ge", "Ge", "Ge", "Ge", "Ge", "Ge", "Ge", "Ge", "Ge", "Ge", "Ge", "Ge", "Ge", "Ge", "Ge", "Ge", "Ge", "Ge", "Ge", "Ge", "Ge", "Ge", "Ge", "Ge", "Ge", "Ge", "Ge", "Ge", "Ge", "Ge", "Ge", "Ge", "Ge", "Ge", "Ge", "Ge", "Ge", "Ge", "Ge", "Ge", "Ge", "Ge", "Ge", "Ge", "Ge", "Ge", "Ge", "Ge", "Ge", "Ge", "Er", "Er", "Ge", "Ge", "Ge", "Ge", "Ge", "Ge", "Ge", "Ge", "Ge", "Er", "Er", "Er", "Er", "Er", "Ga", "Ga", "Ga", "Ga", "Ga", "Ga", "Ga", "Ga", "Ga", "Ga", "Er", "Er", "Er", "Er", "Er", "Ga", "Ga", "Ga", "Ga", "Ga", "Ga", "Ga", "Ga", "Ga", "Ga", "Er", "Er", "Er", "Er", "Er"], "cartesian_positions_angstrom": [[-1.377, 1.084, -15.83], [-2.979, 9.883, -15.832], [-6.263, 7.497, -15.799], [-0.602, 6.679, -15.789], [-3.807, 4.288, -15.739], [-4.093, 11.574, -14.591], [-4.956, 5.984, -14.498], [-1.701, 8.346, -14.51], [-2.491, 2.725, -14.502], [0.642, 5.14, -14.487], [-4.558, 8.733, -13.415], [-5.358, 3.073, -13.341], [1.116, 7.914, -13.362], [0.191, 2.315, -13.148], [-2.123, 5.53, -13.076], [-4.163, 11.531, -12.217], [-5.146, 5.606, -12.03], [-2.636, 2.765, -12.042], [-1.77, 8.481, -12.029], [0.873, 4.969, -12.035], [-3.732, 7.222, -10.912], [-0.002, 6.931, -10.835], [-1.174, 1.935, -10.091], [-6.586, 6.055, -9.921], [-4.018, 9.914, -9.868], [-0.168, 9.778, -9.813], [-1.956, 6.038, -9.652], [2.024, 7.811, -8.77], [-6.088, 3.902, -8.721], [1.925, 4.205, -8.698], [-1.967, 3.878, -8.555], [-2.072, 8.102, -8.351], [-4.076, 3.998, -7.192], [-8.041, 4.0, -7.144], [0.03, 4.032, -7.117], [-4.158, 8.003, -7.07], [0.069, 8.055, -7.084], [0.01, 10.063, -5.681], [-4.025, 5.987, -5.696], [-4.028, 10.031, -5.677], [0.01, 2.006, -5.702], [0.007, 6.028, -5.68], [2.007, 6.02, -4.257], [-2.007, 2.007, -4.257], [-2.007, 6.02, -4.257], [-2.007, 10.033, -4.257], [-6.02, 6.02, -4.257], [2.007, 8.027, -2.838], [-2.007, 4.013, -2.838], [-2.007, 8.027, -2.838], [-6.02, 4.013, -2.838], [-6.02, 8.027, -2.838], [-4.013, 8.027, -1.419], [0.0, 0.0, -1.419], [0.0, 4.013, -1.419], [0.0, 8.027, -1.419], [-4.013, 4.013, -1.419], [-4.013, 10.033, 0.0], [0.0, 2.007, 0.0], [0.0, 6.02, 0.0], [0.0, 10.033, 0.0], [-4.013, 6.02, 0.0], [-2.007, 6.02, 1.419], [-2.007, 10.033, 1.419], [-6.02, 6.02, 1.419], [2.007, 6.02, 1.419], [-2.007, 2.007, 1.419], [-2.007, 8.027, 2.838], [-6.02, 4.013, 2.838], [-6.02, 8.027, 2.838], [2.007, 8.027, 2.838], [-2.007, 4.013, 2.838], [0.0, 4.013, 4.257], [0.0, 8.027, 4.257], [-4.013, 4.013, 4.257], [-4.013, 8.027, 4.257], [0.0, 0.0, 4.257], [0.051, 6.008, 5.696], [-0.001, 10.058, 5.672], [-4.022, 6.006, 5.711], [-4.01, 10.027, 5.644], [-0.035, 2.015, 5.732], [-2.025, 9.945, 7.049], [2.08, 6.081, 7.124], [-6.043, 5.959, 7.194], [-1.97, 5.919, 7.108], [-2.082, 2.214, 7.175], [-2.018, 7.971, 8.482], [1.901, 8.141, 8.423], [-6.351, 3.71, 8.703], [-2.067, 4.137, 8.818], [2.32, 4.584, 9.083], [0.256, 2.588, 9.466], [-4.233, 5.996, 9.514], [-0.029, 7.721, 9.873], [-3.477, 8.972, 10.296], [-4.44, 12.008, 10.212], [-4.715, 3.421, 10.57], [0.398, 5.311, 10.612], [0.536, 9.557, 11.569], [-6.295, 5.057, 11.728], [-2.918, 7.064, 11.849], [2.537, 6.372, 11.778], [-5.82, 7.706, 12.953], [-2.634, 10.062, 12.903], [-0.221, 6.875, 13.029], [-3.425, 4.453, 13.036], [-0.991, 1.215, 13.042], [-0.633, 4.041, 13.953], [0.081, 9.617, 14.091], [-6.228, 4.908, 14.2], [-3.075, 7.264, 14.252], [2.606, 6.526, 14.225], [-4.999, 3.273, 15.417], [-1.765, 5.629, 15.427], [0.572, 2.545, 15.435], [1.389, 8.147, 15.459], [-4.237, 8.916, 15.473], [0.972, 5.28, 16.628], [-1.43, 8.476, 16.641], [-3.832, 11.721, 16.646], [-2.218, 2.871, 16.633], [-4.633, 6.075, 16.646], [-1.856, 5.646, 17.866], [-4.266, 8.878, 17.883], [1.34, 8.056, 17.869], [-5.073, 3.235, 17.853], [0.553, 2.463, 17.866], [-0.57, 4.114, 19.162], [-2.995, 7.309, 19.128], [2.618, 6.52, 19.139], [0.238, 9.731, 19.115], [-6.188, 4.918, 19.109], [-5.841, 7.702, 20.348], [-0.234, 6.896, 20.373], [-2.624, 10.099, 20.354], [-1.004, 1.272, 20.358], [-3.403, 4.478, 20.332]]}, "structure_relaxed_in_r2scan": {"lattice_angstrom": [[4.013, 8.027, 0.0], [-8.027, 4.013, 0.0], [3.163, -0.216, 37.195]], "species": ["Ga", "Ga", "Ga", "Ga", "Ga", "Ga", "Ga", "Ga", "Ga", "Ga", "Er", "Er", "Er", "Er", "Er", "Ge", "Ge", "Ge", "Ge", "Ge", "Ge", "Ge", "Ge", "Ge", "Er", "Er", "Ge", "Ge", "Ge", "Ge", "Ge", "Ge", "Ge", "Ge", "Ge", "Ge", "Ge", "Ge", "Ge", "Ge", "Ge", "Ge", "Ge", "Ge", "Ge", "Ge", "Ge", "Ge", "Ge", "Ge", "Ge", "Ge", "Ge", "Ge", "Ge", "Ge", "Ge", "Ge", "Ge", "Ge", "Ge", "Ge", "Ge", "Ge", "Ge", "Ge", "Ge", "Ge", "Ge", "Ge", "Ge", "Ge", "Ge", "Ge", "Ge", "Ge", "Ge", "Ge", "Ge", "Ge", "Ge", "Ge", "Ge", "Ge", "Ge", "Ge", "Ge", "Ge", "Ge", "Ge", "Ge", "Ge", "Er", "Er", "Ge", "Ge", "Ge", "Ge", "Ge", "Ge", "Ge", "Ge", "Ge", "Er", "Er", "Er", "Er", "Er", "Ga", "Ga", "Ga", "Ga", "Ga", "Ga", "Ga", "Ga", "Ga", "Ga", "Er", "Er", "Er", "Er", "Er", "Ga", "Ga", "Ga", "Ga", "Ga", "Ga", "Ga", "Ga", "Ga", "Ga", "Er", "Er", "Er", "Er", "Er"], "cartesian_positions_angstrom": [[-1.378, 1.1, -15.766], [-2.969, 9.912, -15.779], [-6.254, 7.493, -15.736], [-0.594, 6.697, -15.745], [-3.82, 4.291, -15.674], [-4.109, 11.576, -14.546], [-4.969, 5.981, -14.431], [-1.727, 8.344, -14.485], [-2.524, 2.704, -14.447], [0.603, 5.116, -14.47], [-4.563, 8.73, -13.396], [-5.37, 3.068, -13.32], [1.092, 7.913, -13.351], [0.166, 2.296, -13.09], [-2.148, 5.554, -13.051], [-4.198, 11.472, -12.174], [-5.183, 5.582, -11.977], [-2.662, 2.799, -11.981], [-1.752, 8.509, -12.036], [0.86, 4.969, -12.054], [-3.719, 7.231, -10.936], [0.013, 6.925, -10.847], [-1.213, 1.915, -10.065], [-6.617, 6.054, -9.894], [-3.993, 9.899, -9.83], [-0.205, 9.756, -9.78], [-1.952, 6.036, -9.671], [2.039, 7.787, -8.766], [-6.094, 3.882, -8.721], [1.933, 4.219, -8.713], [-1.958, 3.87, -8.549], [-2.077, 8.094, -8.35], [-4.084, 4.005, -7.194], [-8.04, 4.006, -7.13], [0.049, 4.026, -7.111], [-4.164, 7.998, -7.056], [0.08, 8.058, -7.095], [0.007, 10.059, -5.687], [-4.018, 5.992, -5.684], [-4.03, 10.035, -5.671], [0.013, 2.008, -5.691], [0.012, 6.023, -5.684], [2.007, 6.02, -4.257], [-2.007, 2.007, -4.257], [-2.007, 6.02, -4.257], [-2.007, 10.033, -4.257], [-6.02, 6.02, -4.257], [2.007, 8.027, -2.838], [-2.007, 4.013, -2.838], [-2.007, 8.027, -2.838], [-6.02, 4.013, -2.838], [-6.02, 8.027, -2.838], [-4.013, 8.027, -1.419], [0.0, 0.0, -1.419], [0.0, 4.013, -1.419], [0.0, 8.027, -1.419], [-4.013, 4.013, -1.419], [-4.013, 10.033, 0.0], [0.0, 2.007, 0.0], [0.0, 6.02, 0.0], [0.0, 10.033, 0.0], [-4.013, 6.02, 0.0], [-2.007, 6.02, 1.419], [-2.007, 10.033, 1.419], [-6.02, 6.02, 1.419], [2.007, 6.02, 1.419], [-2.007, 2.007, 1.419], [-2.007, 8.027, 2.838], [-6.02, 4.013, 2.838], [-6.02, 8.027, 2.838], [2.007, 8.027, 2.838], [-2.007, 4.013, 2.838], [0.0, 4.013, 4.257], [0.0, 8.027, 4.257], [-4.013, 4.013, 4.257], [-4.013, 8.027, 4.257], [0.0, 0.0, 4.257], [0.046, 6.003, 5.689], [-0.008, 10.059, 5.675], [-4.005, 5.996, 5.707], [-4.009, 10.03, 5.655], [-0.037, 2.006, 5.722], [-2.023, 9.969, 7.079], [2.071, 6.05, 7.132], [-6.037, 5.96, 7.18], [-1.958, 5.891, 7.107], [-2.075, 2.191, 7.166], [-2.023, 7.954, 8.485], [1.859, 8.112, 8.416], [-6.373, 3.744, 8.752], [-2.057, 4.098, 8.794], [2.364, 4.58, 9.125], [0.321, 2.638, 9.458], [-4.211, 5.984, 9.499], [-0.048, 7.7, 9.895], [-3.466, 8.949, 10.302], [-4.512, 12.119, 10.209], [-4.725, 3.468, 10.616], [0.449, 5.314, 10.667], [0.495, 9.555, 11.6], [-6.279, 5.141, 11.766], [-2.917, 7.035, 11.842], [2.581, 6.396, 11.745], [-5.819, 7.736, 12.97], [-2.631, 10.088, 12.894], [-0.22, 6.89, 13.024], [-3.424, 4.463, 13.042], [-1.001, 1.254, 13.028], [-0.631, 4.05, 13.902], [0.087, 9.645, 14.075], [-6.204, 4.947, 14.193], [-3.042, 7.302, 14.23], [2.626, 6.558, 14.195], [-5.018, 3.279, 15.398], [-1.776, 5.625, 15.394], [0.547, 2.557, 15.407], [1.369, 8.148, 15.421], [-4.225, 8.936, 15.439], [0.974, 5.301, 16.59], [-1.437, 8.474, 16.624], [-3.841, 11.744, 16.602], [-2.231, 2.876, 16.601], [-4.642, 6.093, 16.642], [-1.874, 5.642, 17.812], [-4.288, 8.874, 17.822], [1.345, 8.075, 17.799], [-5.071, 3.249, 17.791], [0.541, 2.47, 17.813], [-0.568, 4.126, 19.11], [-2.988, 7.325, 19.071], [2.609, 6.531, 19.066], [0.198, 9.714, 19.046], [-6.201, 4.923, 19.052], [-5.836, 7.711, 20.238], [-0.236, 6.905, 20.284], [-2.63, 10.115, 20.226], [-1.005, 1.282, 20.252], [-3.412, 4.482, 20.225]]}}, {"contact_face": "(10-12)", "contact_strains_percent": [-2.8, -3.3], "area_angstrom2": 64.4, "formula": "Er14Ga23Ge58", "electron_barrier_eV": 0.39, "hole_barrier_eV": 0.27, "interface_energy_J_per_m2": 0.46, "k_mesh": [4, 4, 1], "largest_force_eV_per_angstrom": 0.112, "relaxation_settled": true, "thickest_mixed_layer_angstrom": 0.0, "contact_atoms": 37, "contact_atoms_over_3.6_angstrom_from_the_semiconductors": 22, "structure_from_the_learned_potential": {"lattice_angstrom": [[8.027, 0.0, 0.0], [0.0, 8.027, 0.0], [0.361, 4.002, 32.107]], "species": ["Ga", "Ga", "Ga", "Ga", "Er", "Er", "Ga", "Ga", "Ga", "Er", "Er", "Ge", "Ge", "Ge", "Ge", "Ge", "Ge", "Ge", "Ge", "Ge", "Ge", "Ge", "Ge", "Ge", "Ge", "Ge", "Ge", "Ge", "Ge", "Ge", "Ge", "Ge", "Ge", "Ge", "Ge", "Ge", "Ge", "Ge", "Ge", "Ge", "Ge", "Ge", "Ge", "Ge", "Ge", "Ge", "Ge", "Ge", "Ge", "Ge", "Ge", "Ge", "Ge", "Ge", "Ge", "Ge", "Ge", "Ge", "Ge", "Ge", "Ge", "Ge", "Ge", "Ge", "Ge", "Ge", "Ge", "Ge", "Ge", "Er", "Er", "Ga", "Ga", "Ga", "Ga", "Er", "Er", "Ga", "Ga", "Ga", "Ga", "Er", "Er", "Ga", "Ga", "Ga", "Ga", "Er", "Er", "Ga", "Ga", "Ga", "Ga", "Er", "Er"], "cartesian_positions_angstrom": [[4.602, 6.02, -13.017], [4.714, 2.005, -12.934], [3.719, 4.001, -12.043], [3.717, 8.039, -12.039], [6.696, 7.971, -11.651], [6.694, 4.072, -11.651], [1.494, 0.437, -11.026], [1.496, 3.594, -11.033], [0.969, 6.025, -10.153], [3.969, 2.006, -9.834], [3.859, 6.019, -9.829], [6.658, 6.021, -9.488], [6.081, 3.761, -8.631], [6.087, 0.257, -8.634], [1.929, 0.128, -8.562], [1.928, 3.867, -8.56], [4.029, 8.03, -7.181], [4.026, 4.025, -7.18], [8.005, 3.958, -7.082], [8.007, 0.061, -7.081], [4.017, 6.028, -5.715], [4.006, 2.015, -5.707], [-0.004, 6.023, -5.707], [0.007, 2.01, -5.623], [6.02, 2.007, -4.257], [6.02, 6.02, -4.257], [2.007, 2.007, -4.257], [2.007, 6.02, -4.257], [6.02, 4.013, -2.838], [6.02, 8.027, -2.838], [2.007, 4.013, -2.838], [2.007, 8.027, -2.838], [0.0, 0.0, -1.419], [0.0, 4.013, -1.419], [4.013, 0.0, -1.419], [4.013, 4.013, -1.419], [0.0, 2.007, 0.0], [0.0, 6.02, 0.0], [4.013, 2.007, 0.0], [4.013, 6.02, 0.0], [2.007, 6.02, 1.419], [2.007, 2.007, 1.419], [6.02, 6.02, 1.419], [6.02, 2.007, 1.419], [2.007, 8.027, 2.838], [2.007, 4.013, 2.838], [6.02, 8.027, 2.838], [6.02, 4.013, 2.838], [4.013, 4.013, 4.257], [4.013, 0.0, 4.257], [8.027, 4.013, 4.257], [8.027, 0.0, 4.257], [4.018, 6.02, 5.698], [4.007, 2.006, 5.684], [8.051, 6.02, 5.698], [7.993, 2.006, 5.664], [1.969, 2.0, 7.043], [2.023, 6.014, 7.147], [6.015, 2.005, 7.137], [6.037, 6.018, 7.136], [2.03, 0.052, 8.514], [2.031, 3.948, 8.514], [5.998, 4.018, 8.601], [5.996, 8.018, 8.601], [0.065, 0.088, 10.03], [0.066, 3.902, 10.031], [3.956, 3.731, 10.068], [3.954, 0.262, 10.07], [3.367, 6.008, 10.934], [6.135, 6.007, 11.322], [6.075, 1.994, 11.347], [1.027, 6.008, 11.472], [1.45, 1.994, 11.602], [0.316, 0.05, 12.737], [0.318, 3.941, 12.739], [3.207, 4.013, 13.084], [3.207, 8.004, 13.085], [6.106, 7.995, 13.563], [6.105, 4.021, 13.564], [5.21, 1.995, 14.462], [5.254, 6.008, 14.587], [0.079, 1.995, 14.996], [0.119, 6.009, 14.942], [3.019, 6.008, 15.375], [3.023, 1.995, 15.349], [2.196, 8.036, 16.337], [2.195, 3.981, 16.336], [5.114, 3.996, 16.816], [5.114, 8.022, 16.816], [8.062, 8.015, 17.277], [8.061, 4.003, 17.277], [7.183, 1.996, 18.207], [7.229, 6.009, 18.216], [2.16, 6.009, 18.581], [2.077, 1.996, 18.772]]}, "structure_relaxed_in_r2scan": {"lattice_angstrom": [[8.027, 0.0, 0.0], [0.0, 8.027, 0.0], [0.239, 4.004, 31.909]], "species": ["Ga", "Ga", "Ga", "Ga", "Er", "Er", "Ga", "Ga", "Ga", "Er", "Er", "Ge", "Ge", "Ge", "Ge", "Ge", "Ge", "Ge", "Ge", "Ge", "Ge", "Ge", "Ge", "Ge", "Ge", "Ge", "Ge", "Ge", "Ge", "Ge", "Ge", "Ge", "Ge", "Ge", "Ge", "Ge", "Ge", "Ge", "Ge", "Ge", "Ge", "Ge", "Ge", "Ge", "Ge", "Ge", "Ge", "Ge", "Ge", "Ge", "Ge", "Ge", "Ge", "Ge", "Ge", "Ge", "Ge", "Ge", "Ge", "Ge", "Ge", "Ge", "Ge", "Ge", "Ge", "Ge", "Ge", "Ge", "Ge", "Er", "Er", "Ga", "Ga", "Ga", "Ga", "Er", "Er", "Ga", "Ga", "Ga", "Ga", "Er", "Er", "Ga", "Ga", "Ga", "Ga", "Er", "Er", "Ga", "Ga", "Ga", "Ga", "Er", "Er"], "cartesian_positions_angstrom": [[4.607, 6.022, -12.958], [4.79, 2.008, -12.758], [3.642, 4.003, -12.082], [3.643, 8.04, -12.081], [6.658, 7.944, -11.655], [6.658, 4.097, -11.654], [1.426, 0.474, -11.004], [1.424, 3.54, -11.005], [0.911, 6.021, -10.175], [3.982, 2.007, -9.87], [3.826, 6.02, -9.86], [6.59, 6.021, -9.522], [6.073, 3.748, -8.658], [6.073, 0.268, -8.658], [1.92, 0.128, -8.583], [1.918, 3.893, -8.584], [4.024, 8.027, -7.175], [4.022, 4.018, -7.175], [7.988, 3.965, -7.09], [7.989, 0.05, -7.09], [4.017, 6.022, -5.698], [4.009, 2.009, -5.704], [-0.008, 6.021, -5.708], [0.009, 2.007, -5.636], [6.02, 2.007, -4.257], [6.02, 6.02, -4.257], [2.007, 2.007, -4.257], [2.007, 6.02, -4.257], [6.02, 4.013, -2.838], [6.02, 8.027, -2.838], [2.007, 4.013, -2.838], [2.007, 8.027, -2.838], [0.0, 0.0, -1.419], [0.0, 4.013, -1.419], [4.013, 0.0, -1.419], [4.013, 4.013, -1.419], [0.0, 2.007, 0.0], [0.0, 6.02, 0.0], [4.013, 2.007, 0.0], [4.013, 6.02, 0.0], [2.007, 6.02, 1.419], [2.007, 2.007, 1.419], [6.02, 6.02, 1.419], [6.02, 2.007, 1.419], [2.007, 8.027, 2.838], [2.007, 4.013, 2.838], [6.02, 8.027, 2.838], [6.02, 4.013, 2.838], [4.013, 4.013, 4.257], [4.013, 0.0, 4.257], [8.027, 4.013, 4.257], [8.027, 0.0, 4.257], [4.015, 6.019, 5.693], [4.012, 2.006, 5.695], [8.078, 6.019, 5.703], [8.004, 2.006, 5.679], [1.978, 2.005, 7.079], [2.044, 6.018, 7.175], [6.024, 2.004, 7.157], [6.05, 6.017, 7.094], [2.074, 0.048, 8.556], [2.075, 3.96, 8.557], [6.026, 4.043, 8.597], [6.024, 7.99, 8.598], [0.086, 0.095, 10.046], [0.087, 3.901, 10.046], [4.009, 3.696, 10.122], [4.008, 0.306, 10.124], [3.459, 6.013, 11.006], [6.178, 6.012, 11.377], [6.143, 2.0, 11.407], [1.109, 6.012, 11.551], [1.616, 1.998, 11.656], [0.351, 0.092, 12.713], [0.352, 3.906, 12.714], [3.227, 4.03, 13.129], [3.226, 7.993, 13.13], [6.173, 8.007, 13.645], [6.172, 4.018, 13.645], [5.131, 1.999, 14.317], [5.216, 6.012, 14.474], [0.052, 1.999, 14.963], [0.139, 6.012, 14.863], [3.094, 6.012, 15.489], [3.137, 1.999, 15.599], [2.022, 8.024, 16.051], [2.021, 4.001, 16.05], [5.041, 4.02, 16.728], [5.04, 8.004, 16.729], [8.08, 8.021, 17.344], [8.08, 4.003, 17.344], [6.991, 1.999, 17.922], [6.992, 6.012, 17.839], [2.054, 6.012, 18.418], [1.941, 1.998, 18.605]]}}], "notes_on_the_results": {"notes": ["at electron barriers under 0.28 eV the Fermi level is inside r²SCAN's own conduction band, whose electrons may hold the barrier up", "in 1 of its 3 cells the two crystals have mixed, so the interface isn't abrupt: the barrier there is that of the mixed layer found, and not of the contact's own crystal and face, and the interface energy includes the heat of that reaction, as far as this thin cell and short search let it go", "the search could add or remove atoms at the chemical potentials given, as if from a reservoir, and the interface energy includes what that gained; had the two crystals been their only source, with pure elements left over, the same cells would give 0.95 J/m², or less if those elements reacted in turn"]}, "run_times": ["structure search with the learned potential PET-MAD, 3 runs (95 to 138 atoms): 436 to 555 s each on 16 vCPUs (AMD EPYC).", "r²SCAN relaxation in our DFT code, 3 runs (95 to 138 atoms): 166 to 261 s each on 16 vCPUs (AMD EPYC, Intel Xeon).", "r²SCAN single point in our DFT code (100 atoms): 1,108 s on 16 vCPUs (Intel Xeon).", "r²SCAN single point in our DFT code (138 atoms): 281 s on 60 vCPUs (Intel Xeon).", "r²SCAN single point in our DFT code (95 atoms): 154 s on 16 vCPUs (AMD EPYC)."]}